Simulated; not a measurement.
{"formula": "Y2Ir12P7", "space_group": "P-3", "property": "orbital make-up of the electronic states", "method": {"name": "r²SCAN, with Löwdin's projections of the states", "program": "our DFT code", "known_error": "In our tests on 61 crystals, our DFT code and VASP agreed within 0.05 eV on a centre and 1 point on a share nine times in ten, but another choice of orbitals often changes a share by 10 to 60% of itself, and typically moves a centre by 0.1 eV, or by 0.3 for an early metal's d and 0.7 for a metal's p."}, "notes": ["Our DFT code projects the states on free atoms' orbitals, made orthogonal by Löwdin's method, and our own script averages over energy, so counts and shares are approximate.", "A shell's centre is the mean energy of the middle 80% of its filled states, over all its element's atoms, and its marks are the means around their 10% and 90% points. Its count includes its share of the bonds, so a formally empty shell has one too.", "Energies are from the Fermi level, and states are counted down to −12 eV, or −17 for Y 4d and P 3p. A shell may have gaps between its marks, so its centre is a mean and needn't be a level. Weight in a distant band can pull a mark far out, and the centre too.", "Densities of states are of both spins, and are converged to about 5%, except beside narrow peaks and in dips. Those at the Fermi level are averaged over about 0.1 eV, so beside a steep edge they take in its tail.", "The rest of the states lies in shells that aren't named, such as most elements' outer s, or in no orbital, as between the atoms. Most metals' empty p shells aren't projected on, so their neighbours' counts and shares take in part of that weight.", "The d shell of Y is wide enough to take in part of the neighbours' states, so its weight in the filled states and at the Fermi level can be too high.", "These states are calculated without spin–orbit coupling, which would split Ir 5d."], "values": {"filled_shells": {"Y 4d": {"electrons_per_atom": 2.2, "centre_eV": -3.9, "lower_mark_eV": -10.1, "upper_mark_eV": -1.1}, "Ir 5d": {"electrons_per_atom": 7.9, "centre_eV": -3.85, "lower_mark_eV": -7.0, "upper_mark_eV": -1.5}, "P 3p": {"electrons_per_atom": 3.4, "centre_eV": -6.43, "lower_mark_eV": -8.6, "upper_mark_eV": -2.4}}, "states_at_the_fermi_level_per_eV_per_atom": 0.44, "mean_states_per_eV_per_atom_in_ranges_from_the_fermi_level": {"−1.5 to 0 eV": 0.35, "−0.3 to 0 eV": 0.5, "0 to 0.3 eV": 0.44, "0 to 1.5 eV": 0.43}, "shares_at_the_fermi_level_percent": {"Ir 5d": 73, "P 3p": 12, "Y 4d": 7, "the rest": 9}, "states_at_the_fermi_level_per_eV_per_atom_of_its_element": {"Y 4d": 0.32, "Ir 5d": 0.57, "P 3p": 0.16}}, "structure": {"cell": {"a": 9.541, "c": 3.939}, "sites": [["Y", "2d", "1/3", "2/3", 0.251], ["Ir", "6g", 0.071, 0.4552, 0.7533], ["Ir", "6g", 0.1039, 0.2616, 0.2604], ["P", "1a", 0, 0, 0], ["P", "6g", 0.1252, 0.7171, 0.7442]], "relaxed_in": "r²SCAN", "starting_structure": "a calculated one from the Alexandria database"}, "ground_state": {"method": "r²SCAN", "program": "our DFT code", "energy_above_hull_meV_per_atom": 29, "magnetic_order": "none"}, "notes_on_the_results": {"notes": ["Within 1.5 eV of the Fermi level the density of states, per eV and atom and averaged over about 0.1 eV, is highest (0.70) at the upper end of that range. Within 1.5 eV of the Fermi level it is lowest (0.20) at −0.60 eV."]}, "run_times": {"this_property": ["Our DFT code, r²SCAN single point with density of states (21 atoms, 225 k-points, 1,088-point k-mesh for the density of states): 61 s on 16 vCPUs (AMD EPYC)."]}}